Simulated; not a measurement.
{"formula": "CrSe2", "space_group": "P-3m1", "property": "Raman spectrum", "method": {"name": "harmonic modes at Γ, from force constants by displacements in r²SCAN+rVV10", "program": "The DFT code, with our own scripts for the modes and their symmetries", "known_error": "In our tests on 8 metals, half of 23 measured Raman lines were met within 2.1%, but three were 13 to 15% off."}, "notes": ["The lines' areas aren't calculated.", "Scattering by magnons is left out.", "The k-points can move a metal's low modes far: in our tests a denser mesh raised one by half in one metal, and made a large imaginary one real in another.", "The remaining notes are on the crystal's structure and ground state.", "Without a U, r²SCAN+rVV10 can turn an insulating sulfide or selenide with moments into a metal, as r²SCAN did GaV₄S₈ in our tests, though most such metals had no gap in HSE06 either.", "r²SCAN+rVV10 can give a metal moments that are too large, or that the real one lacks, and can choose the wrong order.", "r²SCAN's large moments on Cr made several metals' volumes over 5% too large in our tests."], "caution": "Some of these results are doubtful; see the notes after them.", "values": {"lines_allowed_by_symmetry": 2, "strongest_line_cm-1": null, "strongest_line_percent_of_area": null, "strongest_line_efficiency_1e-9_per_cm_per_sr": null, "total_efficiency_1e-9_per_cm_per_sr": null, "lines": [{"frequency_cm-1": 146, "symmetry": "Eg", "kinetic_energy_and_motion": "Se 100%"}, {"frequency_cm-1": 194, "symmetry": "A1g", "kinetic_energy_and_motion": "Se 100%"}], "optical_modes_by_where_symmetry_allows_them": {"Raman": "A1g + Eg", "infrared": "A2u + Eu"}}, "structure": {"cell": {"a": 3.516, "c": 5.675}, "sites": [["Cr", "1a", 0, 0, 0], ["Se", "2d", "1/3", "2/3", 0.2527]], "relaxed_in": "r²SCAN+rVV10", "starting_structure": "a calculated one from the Materials Project"}, "ground_state": {"method": "r²SCAN+rVV10", "program": "dft", "energy_above_hull_meV_per_atom": 43, "magnetic_order": "ferromagnetic"}, "notes_on_the_results": {"notes": ["In r²SCAN+rVV10 the crystal has no gap, so any laser would be in resonance.", "A separate calculation of its harmonic spectrum, by frozen waves, found no imaginary mode at its own wavevectors."]}, "run_times": {"this_property": ["r²SCAN+rVV10 finite-difference Γ-point phonons with their ground state (3 atoms, 3,600 k-points, spin-polarised): 95 s on 16 vCPUs (AMD EPYC)."]}}